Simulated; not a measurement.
{"formula": "RbAgO2", "space_group": "Cmcm", "property": "relaxed structure and formation energy", "method": {"name": "r²SCAN", "program": "dft", "known_error": "On oxides and halides in our tests, it missed measured formation enthalpies by 0.07 eV per atom and volumes by 1% on average. Its competing phases and elements may have used any of our builds. Put on one zero, their energies agreed within 0.13 meV per atom in nine of ten, but about one magnetic run in fifty ended in another state."}, "notes": ["A learned potential took the relaxation's first steps, and DFT finished it. No distortion of lower symmetry was looked for, except any that an order of spins or orbitals brings, so the crystal may be unstable against one.", "The hull is built from a list of measured and predicted phases of these elements, in the same method. Most of those were relaxed by a learned potential and then loosely by DFT, which in a few left the potential's cell as it was.", "In our tests the cohesive energies of 22 transition metals missed by 0.4 eV per atom on average, and a compound carries its elements' errors in proportion.", "The formation energy is relative to bcc Rb, fcc Ag and O₂ molecules.", "The relaxed crystal is itself among the listed phases, one from the Materials Project.", "In our tests on oxides and fluorides of Cu or Ag that is beyond divalent, the gap in r²SCAN was typically 45 to 65% narrower than HSE06's, which may itself be too wide."], "values": {"formation_energy_eV_per_atom": -0.76, "energy_above_hull_meV_per_atom": 0, "cohesive_energy_eV_per_atom": 3.08, "band_gap_eV": 1.46, "gap_is_direct": false, "least_direct_gap_eV": 1.83, "density_g_per_cm3": 4.42, "volume_Å3_per_atom": 21.17, "magnetic_order": "none", "dimensions_of_bonding": 3, "is_polar": false, "nearest_neighbours_Å": {"Ag–O": 2.0, "Rb–O": 2.81}, "neighbours": {"Rb": "6 O (2 at 2.81 and 4 at 2.96 Å)", "Ag": "4 O at 2.00 Å [AgO₄ square, angles 84 to 99°]", "O": "2 Ag at 2.00 Å (96° apart) and 3 Rb (1 at 2.81 and 2 at 2.96 Å)"}, "shortest_distances_of_other_pairs_Å": {"Ag–Ag": 2.97, "Rb–Ag": 3.43, "Rb–Rb": 3.94}, "lowest_mixture_of_other_formulas": [{"formula": "Rb3Ag2O4", "space_group": "Cmcm", "share_of_atoms": 0.375, "formation_energy_eV_per_atom": -0.889, "structure_is_by_analogy": true}, {"formula": "RbO2", "space_group": "Immm", "share_of_atoms": 0.375, "formation_energy_eV_per_atom": -0.936, "structure_is_by_analogy": true}, {"formula": "Ag2O", "space_group": "Pn-3m", "share_of_atoms": 0.25, "formation_energy_eV_per_atom": -0.148, "structure_is_from": "the Materials Project"}], "energy_above_that_mixture_meV_per_atom": -38}, "structure": {"cell": {"a": 4.585, "b": 12.432, "c": 5.942}, "sites": [["Rb", "4c", 0, 0.2024, 0.25], ["Ag", "4c", 0, 0.4973, 0.25], ["O", "8f", 0, 0.3922, 0.5054]], "relaxed_in": "r²SCAN", "before_relaxation": {"source": "a calculated one from the Materials Project", "space_group": "Cmcm", "cell": {"a": 4.558, "b": 12.452, "c": 5.944}, "sites": [["Rb", "4c", 0, 0.2022, 0.25], ["Ag", "4c", 0, 0.4974, 0.25], ["O", "8f", 0, 0.3923, 0.5052]]}}, "notes_on_the_results": {"notes": ["Through its 4 O, Ag shares edges with 2 Ag. That count leaves out Rb.", "Only estimates put some other structures of this formula higher, so one may still be lower. They rest partly on a stored DFT result in the DFT code's r²SCAN+rVV10, shifted by a fit to the scale of the DFT code's r²SCAN, and partly on a structure that a learned potential relaxed, and DFT didn't. The nearest are in space groups C2/c and Pmmm, and are estimated to lie about 5 and 15 meV per atom higher.", "No moments survive from a start with parallel spins.", "The band gap is indirect, from a point near k = (0.33, 0, 0) to a point near k = (0.03, 1, 0.46). The least direct gap lies at a point near k = (0.41, 0, 0). Here k is in the reciprocal axes of the conventional cell."]}, "run_times": {"relaxation_and_ground_state": ["r²SCAN single point, 2 runs (8 atoms): 7 s (216 k-points) and 14 s (72 k-points, spin-polarised) on 4 vCPUs.", "r²SCAN relaxation (8 atoms, 72 k-points, 6 steps): 11 s on 4 vCPUs (Intel Xeon).", "r²SCAN single point with band energies, 3 runs (8 atoms, 48 k-points): from 9 s (bands at 84 k-points) to 13 s (bands at 41 k-points) on 4 vCPUs (Intel Xeon), summing to 31 s.", "Together these used 4.2 vCPU-minutes."]}}